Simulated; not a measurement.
{"formula": "BaMnFeAs2", "space_group": "I-4m2", "property": "orbital make-up of the electronic states", "method": {"name": "r²SCAN, with Löwdin's projections of the states", "program": "our DFT code", "known_error": "In our tests on 61 crystals, our DFT code and VASP agreed within 0.05 eV on a centre and 1 point on a share nine times in ten, but another choice of orbitals often changes a share by 10 to 60% of itself, and typically moves a centre by 0.1 eV, or by 0.3 for an early metal's d and 0.7 for a metal's p."}, "notes": ["Our DFT code projects the states on free atoms' orbitals, made orthogonal by Löwdin's method, and our own script averages over energy, so counts and shares are approximate.", "A shell's centre is the mean energy of the middle 80% of its filled states, over all its element's atoms, and its marks are the means around their 10% and 90% points. Its count includes its share of the bonds, so a formally empty shell has one too.", "Energies are from the valence-band top, and states are counted down to −12 eV, or −17 for Ba 5p, As 4s and As 4p. A shell may have gaps between its marks, so its centre is a mean and needn't be a level. Weight in a distant band can pull a mark far out, and the centre too.", "The shares of the highest filled and the lowest empty state are means over any states that are degenerate with them. Those within 0.3 eV can differ, since a flatter band nearby can outweigh that state.", "The rest of the states lies in shells that aren't named, such as most elements' outer s, or in no orbital, as between the atoms. Most metals' empty p shells aren't projected on, so their neighbours' counts and shares take in part of that weight.", "The empty d shell of Ba is projected on for the shares, and not for the counts.", "The d shell of Ba is wide enough to take in part of the neighbours' states, so its weight in the filled states can be too high.", "These states are calculated without spin–orbit coupling, which would split Ba 5p.", "The remaining notes are on the crystal's structure and ground state.", "r²SCAN puts the magnetic metals Cr, Fe and Co too low in energy beside many of their compounds, so one that has been made can seem unstable, most of all where that element is among its competing phases.", "r²SCAN's large moments can open a gap in a chalcogenide or pnictide of Fe, Co or Ni that is really a metal, as FeSe is, though a real gap may also be over twice as wide.", "r²SCAN can choose the wrong magnetic order, or give one to a crystal that really has none."], "caution": "The crystal's structure or ground state is in some doubt; see the notes after the results.", "structure": {"cell": {"a": 4.07, "c": 13.501}, "sites": [["Ba", "2a", 0, 0, 0], ["Mn", "2c", 0, 0.5, 0.25], ["Fe", "2d", 0, 0.5, 0.75], ["As", "4e", 0, 0, 0.3573]], "relaxed_in": "r²SCAN", "starting_structure": "a calculated one from the Open Quantum Materials Database"}, "values": {"filled_shells": {"Ba 5p": {"electrons_per_atom": 6.0, "centre_eV": -13.98, "lower_mark_eV": -14.3, "upper_mark_eV": -13.3}, "Mn 3d": {"electrons_per_atom": 5.6, "centre_eV": -2.82, "lower_mark_eV": -4.3, "upper_mark_eV": -0.9}, "Fe 3d": {"electrons_per_atom": 6.6, "centre_eV": -2.97, "lower_mark_eV": -4.5, "upper_mark_eV": -0.6}, "As 4s": {"electrons_per_atom": 1.7, "centre_eV": -11.02, "lower_mark_eV": -11.8, "upper_mark_eV": -7.9}, "As 4p": {"electrons_per_atom": 4.5, "centre_eV": -2.97, "lower_mark_eV": -4.8, "upper_mark_eV": -0.9}}, "shares_within_0.3_eV_of_the_valence_band_top_percent": {"Fe 3d": 48, "Mn 3d": 23, "As 4p": 18, "Ba 5d": 6, "As 4s": 1, "the rest": 5}, "shares_within_0.3_eV_of_the_conduction_band_bottom_percent": {"Fe 3d": 56, "Ba 5d": 18, "Mn 3d": 10, "As 4p": 6, "As 4s": 1, "the rest": 10}, "shares_of_the_highest_filled_state_percent": {"Fe 3d": 47, "As 4p": 23, "Mn 3d": 23, "Ba 5d": 2, "the rest": 4}, "shares_of_the_lowest_empty_state_percent": {"Fe 3d": 37, "Ba 5d": 26, "Mn 3d": 19, "As 4p": 8, "the rest": 11}}, "ground_state": {"method": "r²SCAN", "program": "our DFT code", "energy_above_hull_meV_per_atom": 40, "magnetic_order": "antiferromagnetic"}, "notes_on_the_results": {"notes": ["The highest energy at which Ba 5p holds most of the states is −13.64 eV, and the next band begins 1.40 eV above that.", "The remaining notes are on the crystal's structure and ground state.", "In its magnetic order, a distortion strains the crystal by up to 1.2% and shifts atoms by up to 0.09 Å, which is averaged out in the structure that is given."]}, "run_times": {"this_property": ["Our DFT code, r²SCAN single point with density of states, 2 runs (20 atoms, 120 k-points, 480-point k-mesh for the density of states, spin-polarised): 4.2 to 4.6 min each on 16 vCPUs (AMD EPYC).", "Of these, the runs added for the analysis of the shells (methods run: r²SCAN) used 68 vCPU-minutes.", "Of these, the runs added for the analysis of the band edges (methods run: r²SCAN) used 74 vCPU-minutes.", "A calculation may also rest on runs that weren't added for it."]}}